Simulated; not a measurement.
{"formula": "C19H14Cl2N2O", "space_group": "P-1", "property": "orbital make-up of the electronic states", "method": {"name": "r²SCAN+rVV10, with Löwdin's projections of the states", "program": "our DFT code", "known_error": "In our tests on 61 crystals, our DFT code and VASP agreed within 0.05 eV on a centre and 1 point on a share nine times in ten, but another choice of orbitals often changes a share by 10 to 60% of itself, and typically moves a centre by 0.1 eV, or by 0.3 for an early metal's d and 0.7 for a metal's p."}, "notes": ["Our DFT code projects the states on free atoms' orbitals, made orthogonal by Löwdin's method, and our own script averages over energy, so counts and shares are approximate.", "A shell's centre is the mean energy of the middle 80% of its filled states, over all its element's atoms, and its marks are the means around their 10% and 90% points. Its count includes its share of the bonds, so a formally empty shell has one too.", "Energies are from the valence-band top, and states are counted down to −12 eV. A shell may have gaps between its marks, so its centre is a mean and needn't be a level. Weight in a distant band can pull a mark far out, and the centre too.", "The shares of the highest filled and the lowest empty state are means over any states that are degenerate with them. Those within 0.3 eV can differ, since a flatter band nearby can outweigh that state.", "The rest of the states lies in shells that aren't named, such as most elements' outer s, or in no orbital, as between the atoms."], "caution": "Some of these results are doubtful; see the notes after them.", "values": {"filled_shells": {"C 2p": {"electrons_per_atom": 2.7, "centre_eV": -5.39, "lower_mark_eV": -9.9, "upper_mark_eV": -1.4}, "H 1s": {"electrons_per_atom": 0.6, "centre_eV": -6.57, "lower_mark_eV": -10.3, "upper_mark_eV": -3.8}, "O 2p": {"electrons_per_atom": 4.6, "centre_eV": -5.46, "lower_mark_eV": -9.6, "upper_mark_eV": -1.7}, "N 2p": {"electrons_per_atom": 3.8, "centre_eV": -5.38, "lower_mark_eV": -9.7, "upper_mark_eV": -1.0}, "Cl 3p": {"electrons_per_atom": 5.1, "centre_eV": -3.91, "lower_mark_eV": -7.2, "upper_mark_eV": -2.1}}, "shares_within_0.3_eV_of_the_valence_band_top_percent": {"C 2p": 64, "N 2p": 29, "O 2p": 2, "Cl 3p": 1, "H 1s": 1, "the rest": 3}, "shares_within_0.3_eV_of_the_conduction_band_bottom_percent": {"C 2p": 74, "N 2p": 19, "O 2p": 3, "the rest": 4}, "shares_of_the_highest_filled_state_percent": {"C 2p": 64, "N 2p": 31, "O 2p": 2, "H 1s": 1, "the rest": 3}, "shares_of_the_lowest_empty_state_percent": {"C 2p": 75, "N 2p": 17, "O 2p": 3, "Cl 3p": 1, "the rest": 4}}, "structure": {"cell": {"a": 8.81, "b": 9.039, "c": 11.282, "alpha": 64.97, "beta": 72.8, "gamma": 74.31}, "sites": [["C", "2i", 0.011, 0.2888, 0.1787], ["C", "2i", 0.001, 0.7326, 0.1446], ["C", "2i", 0.0596, 0.2654, 0.9635], ["C", "2i", 0.0504, 0.6984, 0.9273], ["C", "2i", 0.1125, 0.219, 0.746], ["C", "2i", 0.1202, 0.3299, 0.6137], ["C", "2i", 0.1743, 0.2473, 0.1773], ["C", "2i", 0.2011, 0.0592, 0.7727], ["C", "2i", 0.1971, 0.8224, 0.2768], ["C", "2i", 0.2119, 0.2801, 0.5098], ["C", "2i", 0.2255, 0.2246, 0.9627], ["C", "2i", 0.2406, 0.6994, 0.2225], ["C", "2i", 0.2802, 0.2156, 0.0686], ["C", "2i", 0.2924, 0.0092, 0.6683], ["C", "2i", 0.2909, 0.8317, 0.3515], ["C", "2i", 0.297, 0.1193, 0.5367], ["C", "2i", 0.3868, 0.5869, 0.2407], ["C", "2i", 0.4318, 0.7172, 0.3733], ["C", "2i", 0.479, 0.5973, 0.3181], ["H", "2i", 0.0528, 0.4544, 0.5931], ["H", "2i", 0.0903, 0.9143, 0.2572], ["H", "2i", 0.1949, 0.9726, 0.8754], ["H", "2i", 0.2183, 0.2382, 0.2605], ["H", "2i", 0.2185, 0.3668, 0.4074], ["H", "2i", 0.2182, 0.66, 1.0129], ["H", "2i", 0.2541, 0.9279, 0.3924], ["H", "2i", 0.3109, 0.1996, 0.8793], ["H", "2i", 0.3585, 0.8839, 0.6906], ["H", "2i", 0.3688, 0.0809, 0.455], ["H", "2i", 0.3816, 0.4733, 0.1195], ["H", "2i", 0.4104, 0.4904, 0.6667], ["H", "2i", 0.5064, 0.7223, 0.4321], ["H", "2i", 0.4454, 0.5817, 0.825], ["O", "2i", 0.2079, 0.6556, 0.9237], ["N", "2i", 0.1562, 0.6892, 0.1395], ["N", "2i", 0.4348, 0.4619, 0.1914], ["Cl", "2i", 0.1208, 0.6788, 0.6837], ["Cl", "2i", 0.4838, 0.157, 0.0715]], "relaxed_in": "r²SCAN+rVV10", "starting_structure": "a measured one from the Crystallography Open Database"}, "ground_state": {"method": "r²SCAN+rVV10", "program": "our DFT code", "energy_above_hull_meV_per_atom": 275, "magnetic_order": "none"}, "notes_on_the_results": {"notes": ["What a shell has below the lowest energy that is counted, as in the 2s bands of N, O and F, is left out, so its count can be short. That limit may run through a band here, so the marks and centres of H 1s may depend on it.", "The remaining notes are on the crystal's structure and ground state.", "Its volume ends 7% smaller than in the measured structure from which it began. The calculation leaves out thermal and zero-point expansion.", "In our tests on crystals of molecules, so narrow a gap in r²SCAN+rVV10 was typically 25 to 40% narrower than HSE06's, which may itself be too narrow."]}, "run_times": {"this_property": ["Our DFT code, r²SCAN+rVV10 single point with density of states (76 atoms, 36 k-points, 294-point k-mesh for the density of states): 6.8 min on 16 vCPUs (Intel Xeon)."]}}